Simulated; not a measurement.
{"formula": "Sr2Au4InGe3", "space_group": "P-4m2", "property": "electric field gradients and quadrupole couplings", "method": {"name": "r²SCAN", "program": "dft", "known_error": "These runs use's own PAW data, which differ from the ground state's."}, "notes": ["The gradients are for atoms at rest. Vzz is the tensor's principal value of largest size. A coupling is the size of eQVzz/h, for the isotope's tabulated quadrupole moment Q (Stone, IAEA, INDC(NDS)-0833, 2021). A site's number counts its element's sites in the structure's order.", "Spin–orbit coupling is left out, which can move the gradients at and beside Au and In. In our tests it moved some heavy elements' by next to nothing, and Bi's in Bi₂Se₃ by over half."], "caution": "Some of these results are doubtful; see the notes after them.", "structure": {"cell": {"a": 4.495, "c": 11.005}, "sites": [["Sr", "2g", 0, 0.5, 0.2374], ["Au", "1a", 0, 0, 0], ["Au", "1b", 0.5, 0.5, 0], ["Au", "2g", 0, 0.5, 0.6442], ["In", "1c", 0.5, 0.5, 0.5], ["Ge", "1d", 0, 0, 0.5], ["Ge", "2g", 0, 0.5, 0.8736]], "relaxed_in": "r²SCAN", "starting_structure": "a calculated one from the Alexandria database"}, "values": {"sites": {"Sr": {"Vzz_1e21_V_per_m2": 1.89, "asymmetry": 0.57, "isotope": "87Sr", "quadrupole_coupling_size_MHz": 13.9, "highest_NQR_line_MHz": 2.26}, "Au1": {"Vzz_1e21_V_per_m2": -3.11, "asymmetry": 0.0, "Vzz_axis": "along c", "isotope": "197Au", "quadrupole_coupling_size_MHz": 41.1, "highest_NQR_line_MHz": 20.5}, "Au2": {"Vzz_1e21_V_per_m2": -2.35, "asymmetry": 0.0, "Vzz_axis": "along c", "isotope": "197Au", "quadrupole_coupling_size_MHz": 31.1, "highest_NQR_line_MHz": 15.5}, "Au3": {"Vzz_1e21_V_per_m2": -7.52, "asymmetry": 0.31, "Vzz_axis": "along c (towards a neighbouring Ge)", "isotope": "197Au", "quadrupole_coupling_size_MHz": 99.4, "highest_NQR_line_MHz": 50.5}, "In": {"Vzz_1e21_V_per_m2": -8.47, "asymmetry": 0.0, "isotope": "115In", "quadrupole_coupling_size_MHz": 158, "highest_NQR_line_MHz": 26.3}, "Ge1": {"Vzz_1e21_V_per_m2": -4.18, "asymmetry": 0.0, "isotope": "73Ge", "quadrupole_coupling_size_MHz": 19.8, "highest_NQR_line_MHz": 3.3}, "Ge2": {"Vzz_1e21_V_per_m2": 1.05, "asymmetry": 0.41, "isotope": "73Ge", "quadrupole_coupling_size_MHz": 4.95, "highest_NQR_line_MHz": 0.814}}}, "ground_state": {"method": "r²SCAN", "program": "dft", "energy_above_hull_meV_per_atom": 8, "magnetic_order": "none"}, "notes_on_the_results": {"notes": ["At Au2, a coarser mesh of k-points changes the gradient by 5%.", "By Löwdin's projections in the DFT code, Au1's d orbitals hold 9.61 electrons, and dxy + dx²−y² − (dxz + dyz)/2 − dz² is +0.02, with z along the axis of Vzz; Au2's d orbitals hold 9.61 electrons, and dxy + dx²−y² − (dxz + dyz)/2 − dz² is +0.02, with z along the axis of Vzz; Au3's d orbitals hold 9.59 electrons, and dxy + dx²−y² − (dxz + dyz)/2 − dz² is +0.02, with z along the axis of Vzz. These counts move charge from anions to cations, so they compare only between sites with like neighbours, and to about 0.03 electron. A positive imbalance makes Vzz more positive, but uneven p orbitals, which aren't counted, often outweigh it.", "The gradient at Au1, Au2 and Au3 is less sure than the known error says. Those of linear gold(I) were 11 to 38% too small, and those of square-planar gold(III) up to 1.9 mm/s off, most of all where the measured one is near zero.", "At Sr, In, Ge1 and Ge2, a coarser mesh of k-points may change the gradient by up to a quarter, or by 0.04 × 10²¹ V/m² where it is small."]}, "run_times": {"this_property": ["r²SCAN single point with electric field gradients (10 atoms, 1,690 k-points): 3.1 min on 4 vCPUs (Intel Xeon).", "r²SCAN single point with electric field gradients on a coarser k-mesh as a check (10 atoms, 784 k-points): 90 s on 4 vCPUs (Intel Xeon).", "r²SCAN single point (10 atoms, 384 k-points): 38 s on 4 vCPUs (AMD EPYC).", "Together these used 21 vCPU-minutes."]}}